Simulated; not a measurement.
{"formula": "TiW", "space_group": "P2_1/m", "property": "electric field gradients and quadrupole couplings", "method": {"name": "r²SCAN", "program": "dft", "known_error": "In our tests on 74 crystals, none a known magnet or with a U, 83 quadrupole couplings lay typically 10% from the measured ones, but small ones can be far off, and in four salts with nearly degenerate d orbitals Fe's Mössbauer splittings were mostly 1.6 to 3 times too large."}, "notes": ["The gradients are for atoms at rest. Vzz is the tensor's principal value of largest size. A coupling is the size of eQVzz/h, for the isotope's tabulated quadrupole moment Q (Stone, IAEA, INDC(NDS)-0833, 2021).", "Spin–orbit coupling is left out, which can move the gradients at and beside W. In our tests it moved some heavy elements' by next to nothing, and Bi's in Bi₂Se₃ by over half.", "We haven't compared a gradient at W with measurement, so the known error doesn't cover it.", "The gradients are those of the magnetic state, whose order, uneven filling of the orbitals or slight distortion can give a site a gradient or an asymmetry that the structure's symmetry forbids. Where it makes a site's atoms differ, the largest is given. An NQR line leaves out the hyperfine field of that order, which would split it."], "caution": "Some of these results are doubtful; see the notes after them.", "structure": {"cell": {"a": 2.747, "b": 4.503, "c": 5.299, "beta": 100.42}, "sites": [["Ti", "2e", 0.1435, 0.25, 0.3751], ["W", "2e", 0.6064, 0.25, 0.8809]], "relaxed_in": "r²SCAN", "starting_structure": "a calculated one from the Alexandria database"}, "values": {"sites": {"Ti": {"Vzz_1e21_V_per_m2": 1.6, "asymmetry": 0.97, "isotope": "49Ti", "quadrupole_coupling_size_MHz": 9.54, "highest_NQR_line_MHz": 1.84}, "W": {"Vzz_1e21_V_per_m2": 9.07, "asymmetry": 0.36}}}, "ground_state": {"method": "r²SCAN", "program": "dft", "energy_above_hull_meV_per_atom": 48, "magnetic_order": "antiferromagnetic", "kind_of_order_is_decided_in_this_method": false}, "notes_on_the_results": {"notes": ["At W, a coarser mesh of k-points may change the gradient by up to a quarter, or by 0.04 × 10²¹ V/m² where it is small.", "Where the asymmetry is near 1, Vzz's sign and axis say little.", "The remaining notes are on the crystal's structure and ground state.", "The magnetic order is undecided, since the lowest states are too close to rank with confidence. DFT often gives a metal weak moments that the real one lacks, so this one's may not be real."]}, "run_times": {"this_property": ["r²SCAN single point with electric field gradients, 2 runs (4 atoms, spin-polarised): 2.3 min (6,072 k-points) and 5.9 min (16,320 k-points) on 16 vCPUs (AMD EPYC)."]}}